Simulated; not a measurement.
{"series": "Knocking atoms off β-Si₃N₄(0001) with 6.0 NH₂ and 6.0 NH per nm², then modified (NH₂ replaced by Cl: 1 in the cell, or 0.7 per nm²), along the normal", "what_changes": "the kicked atoms", "about": "These values are gathered from the members' own records, and the series may have further members that aren't given here. A pair of members is compared in the methods that have both. The methods disagree on it if two put it in opposite orders, each by more than any stated margin, and it's otherwise too close to tell if one is within that margin. Signs are counted likewise. A percentage is null where the mean size is within the margin. Agreement between methods doesn't show that they're right.", "quantities": [{"quantity": "the least kick that takes it off, in eV", "methods_and_checks": ["Molecular dynamics in r²SCAN in VASP, on few k-points, with each threshold found to within 3%. Where surfaces are compared, each has one site, chosen for its few bonds to the host, and beside a foreign atom if any is. It needn't be the easiest site. A group's atoms all get the same velocity, and the threshold for a recoil of just one of them could be quite different. A sample was searched again in other functionals. Three thresholds in r²SCAN were checked against electron-beam damage. A threshold's largest part is the energy to free an atom, which was checked by 24 elements' cohesive energies, without zero-point or spin–orbit terms. In r²SCAN those are a mean of 0.36 eV (6%) off, and the differences between elements 0.51 eV (25%), of which 94% have the right sign. The three thresholds meet the marks that were set beforehand, and those differences miss theirs, of 20%. Neither check has a surface of this sort, so it's unchecked."], "members": [{"member": "Cl from atom 153, with 1 bond to Si", "note": "Its own record lists doubts.", "r²SCAN": 6.26}, {"member": "SiCl from atom 104, with 3 bonds to N", "note": "Si leaves. A weaker kick tears the group apart, so this doesn't show how strongly its leading atom is held. Its own record lists doubts.", "r²SCAN": 36.4}]}, {"quantity": "the frozen removal energy, in eV", "methods_and_checks": ["In VASP, on few k-points. The energy to take the kicked atoms far away with every atom frozen, theirs and the slab's, as single points on the r²SCAN structure. The slab and the free atoms are each neutral, and each the lowest that a few starting spins led to. The other methods start from r²SCAN's electronic states, and only rVV10 has long-range dispersion. Nothing relaxes, so it's more than a desorption energy. It can't be measured."], "members": [{"member": "Cl from atom 153, with 1 bond to Si", "note": "Its own record lists doubts.", "r²SCAN": 4.93, "r²SCAN+rVV10": 5.07, "PBEsol": 5.19, "RPBE": 4.55, "HSE06": 4.89}, {"member": "SiCl from atom 104, with 3 bonds to N", "note": "Its own record lists doubts.", "r²SCAN": 12.78, "r²SCAN+rVV10": 13.1, "PBEsol": 13.01, "RPBE": 11.39, "HSE06": 12.93}], "agreement": {"margin": 0.1, "all methods": {"on_each_member's_sign": {"agree": 2, "disagree": 0}, "on_each_pair's_order": {"agree": 1, "disagree": 0}}, "r²SCAN+rVV10 against r²SCAN": {"on_each_member's_sign": {"agree": 2, "disagree": 0}, "on_each_pair's_order": {"agree": 1, "disagree": 0}, "mean_difference": 0.23, "mean_absolute_difference_as_percent_of_the_mean_size": 2.6, "mean_absolute_difference_in_changes_between_members_as_percent_of_their_mean_size": 2.3}, "PBEsol against r²SCAN": {"on_each_member's_sign": {"agree": 2, "disagree": 0}, "on_each_pair's_order": {"agree": 1, "disagree": 0}, "mean_difference": 0.245, "mean_absolute_difference_as_percent_of_the_mean_size": 2.8, "mean_absolute_difference_in_changes_between_members_as_percent_of_their_mean_size": 0.4}, "RPBE against r²SCAN": {"on_each_member's_sign": {"agree": 2, "disagree": 0}, "on_each_pair's_order": {"agree": 1, "disagree": 0}, "mean_difference": -0.885, "mean_absolute_difference_as_percent_of_the_mean_size": 10.0, "mean_absolute_difference_in_changes_between_members_as_percent_of_their_mean_size": 12.9}, "HSE06 against r²SCAN": {"on_each_member's_sign": {"agree": 2, "disagree": 0}, "on_each_pair's_order": {"agree": 1, "disagree": 0}, "mean_difference": 0.055, "mean_absolute_difference_as_percent_of_the_mean_size": 1.1, "mean_absolute_difference_in_changes_between_members_as_percent_of_their_mean_size": 2.4}}}]}